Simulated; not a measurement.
{"formula": "Sc20O19", "space_group": "I4/m", "property": "Bader charges", "method": {"name": "r²SCAN, with Bader's analysis of the density", "program": "our DFT code", "known_error": "In our tests on over 100 crystals, our DFT code's and VASP's mean charges of an element differed by 0.01 e in the median, and by about 0.3 e at most, in perchlorates, where our DFT code's match a calculation with all the electrons."}, "notes": ["Sites are numbered by element in the order of the structure's list, and are given only where an element's atoms differ by 0.05 e or more.", "A Bader charge is not an oxidation state: in a salt it's usually smaller, and in an alloy it also counts how the atoms share the space.", "Our own script averages the atoms' charges, and gives any maximum of the density on a bond between two like atoms of a non-metal or metalloid to those atoms.", "Electrons between the atoms, as in an electride, count as an atom's unless the density has a maximum there."], "structure": {"cell": {"a": 9.954, "c": 8.896}, "sites": [["Sc", "4c", 0, 0.5, 0], ["Sc", "4e", 0, 0, 0.253], ["Sc", "8h", 0.1017, 0.1978, 0], ["Sc", "8h", 0.3025, 0.6003, 0], ["Sc", "16i", 0.0985, 0.7056, 0.2526], ["O", "2a", 0, 0, 0], ["O", "4d", 0, 0.5, 0.25], ["O", "8h", 0.098, 0.6993, 0], ["O", "8h", 0.1943, 0.3988, 0], ["O", "16i", 0.1019, 0.2057, 0.2462]], "relaxed_in": "r²SCAN", "starting_structure": "a calculated one from the Materials Project"}, "values": {"mean_charges_e": {"Sc": 1.51, "O": -1.59}, "charges_of_unlike_sites_e": {"Sc1": 1.69, "Sc2": 1.13, "Sc3": 1.65, "Sc4": 1.23, "Sc5": 1.64}, "mean_basin_volumes_Å3": {"Sc": 10.4, "O": 12.3}}, "ground_state": {"method": "r²SCAN", "program": "our DFT code", "energy_above_hull_meV_per_atom": 86, "magnetic_order": "none"}, "run_times": {"this_property": ["Our DFT code, r²SCAN single point with Bader charges (39 atoms, 500 k-points): 60 s on 16 vCPUs (AMD EPYC)."]}}